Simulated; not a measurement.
{"formula": "C9H10N2O4", "space_group": "P-1", "property": "orbital make-up of the electronic states", "method": {"name": "r²SCAN+rVV10, with Löwdin's projections of the states", "program": "our DFT code", "known_error": "In our tests on 61 crystals, our DFT code and VASP agreed within 0.05 eV on a centre and 1 point on a share nine times in ten, but another choice of orbitals often changes a share by 10 to 60% of itself, and typically moves a centre by 0.1 eV, or by 0.3 for an early metal's d and 0.7 for a metal's p."}, "notes": ["Our DFT code projects the states on free atoms' orbitals, made orthogonal by Löwdin's method, and our own script averages over energy, so counts and shares are approximate.", "A shell's centre is the mean energy of the middle 80% of its filled states, over all its element's atoms, and its marks are the means around their 10% and 90% points. Its count includes its share of the bonds, so a formally empty shell has one too.", "Energies are from the valence-band top, and states are counted down to −12 eV. A shell may have gaps between its marks, so its centre is a mean and needn't be a level. Weight in a distant band can pull a mark far out, and the centre too.", "The shares of the highest filled and the lowest empty state are means over any states that are degenerate with them. Those within 0.3 eV can differ, since a flatter band nearby can outweigh that state.", "The rest of the states lies in shells that aren't named, such as most elements' outer s, or in no orbital, as between the atoms.", "The remaining notes are on the crystal's structure and ground state.", "In a crystal of molecules, the gap in r²SCAN+rVV10 was typically 35 to 45% narrower than by G₀W₀ in our tests."], "caution": "Some of these results are doubtful; see the notes after them.", "structure": {"cell": {"a": 3.845, "b": 8.389, "c": 13.551, "alpha": 89.21, "beta": 86.44, "gamma": 81.41}, "sites": [["C", "2i", 0.0038, 0.4584, 0.1644], ["C", "2i", 0.0344, 0.3647, 0.6946], ["C", "2i", 0.0991, 0.5148, 0.7336], ["C", "2i", 0.1041, 0.7495, 0.2461], ["C", "2i", 0.1434, 0.5719, 0.1075], ["C", "2i", 0.1899, 0.7214, 0.1465], ["C", "2i", 0.2902, 0.7822, 0.72], ["C", "2i", 0.3271, 0.8416, 0.0822], ["C", "2i", 0.435, 0.8846, 0.6392], ["H", "2i", 0.034, 0.6538, 0.8688], ["H", "2i", 0.0392, 0.8437, 0.7528], ["H", "2i", 0.1401, 0.8614, 0.2797], ["H", "2i", 0.2203, 0.5479, 0.0303], ["H", "2i", 0.2505, 0.9124, 0.5813], ["H", "2i", 0.3167, 0.6017, 0.6087], ["H", "2i", 0.3176, 0.176, 0.3951], ["H", "2i", 0.4698, 0.7611, 0.7801], ["H", "2i", 0.4608, 0.0538, 0.0762], ["H", "2i", 0.4814, 0.9981, 0.6705], ["O", "2i", 0.0194, 0.789, 0.4411], ["O", "2i", 0.2889, 0.4064, 0.5403], ["O", "2i", 0.3682, 0.9761, 0.126], ["O", "2i", 0.3977, 0.8176, 0.9925], ["N", "2i", 0.1052, 0.3244, 0.5919], ["N", "2i", 0.239, 0.6273, 0.6803]], "relaxed_in": "r²SCAN+rVV10", "starting_structure": "a measured one from the Crystallography Open Database"}, "values": {"filled_shells": {"C 2p": {"electrons_per_atom": 2.7, "centre_eV": -5.16, "lower_mark_eV": -9.4, "upper_mark_eV": -1.7}, "H 1s": {"electrons_per_atom": 0.7, "centre_eV": -5.83, "lower_mark_eV": -10.6, "upper_mark_eV": -2.9}, "O 2p": {"electrons_per_atom": 4.5, "centre_eV": -4.11, "lower_mark_eV": -8.7, "upper_mark_eV": -1.6}, "N 2p": {"electrons_per_atom": 2.8, "centre_eV": -6.49, "lower_mark_eV": -9.9, "upper_mark_eV": -0.9}}, "shares_within_0.3_eV_of_the_valence_band_top_percent": {"C 2p": 49, "N 2p": 34, "O 2p": 10, "H 1s": 5, "the rest": 1}, "shares_within_0.3_eV_of_the_conduction_band_bottom_percent": {"O 2p": 39, "C 2p": 30, "N 2p": 28, "H 1s": 1, "the rest": 3}, "shares_of_the_highest_filled_state_percent": {"C 2p": 51, "N 2p": 32, "O 2p": 13, "H 1s": 4, "the rest": 1}, "shares_of_the_lowest_empty_state_percent": {"O 2p": 39, "N 2p": 30, "C 2p": 27, "H 1s": 1, "the rest": 3}}, "ground_state": {"method": "r²SCAN+rVV10", "program": "our DFT code", "energy_above_hull_meV_per_atom": 300, "magnetic_order": "none"}, "notes_on_the_results": {"notes": ["What a shell has below the lowest energy that is counted, as in the 2s bands of N, O and F, is left out, so its count can be short. That limit may run through a band here, so the marks and centres of H 1s may depend on it.", "The remaining notes are on the crystal's structure and ground state.", "Its volume ends 5% smaller than in the measured structure from which it began. The calculation leaves out thermal and zero-point expansion."]}, "run_times": {"this_property": ["Our DFT code, r²SCAN+rVV10 single point with density of states (50 atoms, 63 k-points, 420-point k-mesh for the density of states): 2.5 min on 16 vCPUs (Intel Xeon)."]}}